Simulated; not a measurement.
{"material": "amorphous Si₀.₈Ga₀.₂O₁.₉ on Ge", "family": "amorphous insulators on silicon, germanium and other cubic channels", "design": {"channel": "Ge", "host": "Si", "guest": "Ga", "share": 0.2, "nitrogen": 0}, "what": "one cell of amorphous Si₀.₈Ga₀.₂O₁.₉", "formula": "Ga8O76Si32", "method": "Quenched from the melt with the learned potential PET-MAD, which also gave the vibrations, and relaxed with its cell in r²SCAN (our DFT code). The gap with vibrations is from one snapshot, so its difference from the gap at rest is noisy. A gap is at Γ. It passes over one filled level for every 20 anions, and up to as many empty ones that are spread over fewer than ten atoms. The optical permittivity is from r²SCAN in VASP.", "check_against_measurements": {"summary": "This method failed its check, against internal photoemission from one group on 12 channels and photoemission from seven groups on silicon. Between channels, a change in the insulator's conduction edge over the channel's valence edge was 0.68 eV off (root mean square), where 0.5 was allowed and predicting no change gives 0.70. A change of insulator was 0.69 eV off for electrons, against 0.64, and 0.87 for holes, against 0.92. Without silica, both were about twice as far off as predicting no change. Against internal photoemission, the conduction edges of insulators other than silica lay 0.5 eV too low on silicon, on average, and 0.5 eV too high on germanium. Barriers for holes were 0.7 eV too high on average, and Al₂O₃'s and HfO₂'s on silicon 0.9 to 2.3 eV too high. Nine of the alloy channels weren't compared, SiGe among them. The channel's gap, which the barrier for electrons subtracts, is unchecked, as are the density, the permittivity and the bonds.", "properties": {}}, "caveats": ["By our own rule, a cell is partly crystallised if its cations' strongest Bragg peak is over half a perfect crystal's. Glassy ones have 0.15 to 0.4 of it, and some lie between.", "The hybrid's gaps of these glasses can miss those of real films by about 2 eV either way. Silica's is 9.9 eV against a measured 8.9 (Afanas'ev and Stesmans, 2000)."], "quench_ps": 13.8, "partly_crystallised": false, "density_g_cm3": 2.563, "optical_permittivity_zz": 2.246, "gap_ev": {"r2scan": 5.195, "hse06": 6.424, "dielectric_dependent_pbe0": 9.303, "dielectric_dependent_pbe0_with_vibrations": 9.135}, "cations": {"Ga": {"anions_around": 3.875, "median_bond_angstrom": 1.826}, "Si": {"anions_around": 4.0, "median_bond_angstrom": 1.619}}, "largest_force_left_ev_angstrom": 0.038, "structure_from_learned_potential": {"lattice_angstrom": [[11.996, 0.0, 0.0], [0.0, 11.996, 0.0], [0.0, 0.0, 11.996]], "sites_fractional": [["O", 0.8029, 0.3033, 0.9939], ["O", 0.3768, 0.1297, 0.6555], ["O", 0.7407, 0.1045, 0.1551], ["O", 0.9627, 0.7497, 0.296], ["O", 0.5593, 0.1269, 0.2538], ["O", 0.6206, 0.9581, 0.4061], ["O", 0.095, 0.8284, 0.4591], ["Si", 0.9678, 0.4207, 0.4381], ["O", 0.3952, 0.57, 0.3183], ["O", 0.5161, 0.7595, 0.3862], ["O", 0.4662, 0.5838, 0.9422], ["O", 0.5599, 0.7129, 0.7757], ["O", 0.3877, 0.3823, 0.0044], ["O", 0.6876, 0.013, 0.976], ["Si", 0.1612, 0.4755, 0.8721], ["O", 0.2282, 0.3589, 0.8677], ["Si", 0.5343, 0.6975, 0.908], ["Si", 0.5497, 0.8248, 0.6966], ["O", 0.0349, 0.3348, 0.3581], ["O", 0.0615, 0.0692, 0.836], ["O", 0.2231, 0.972, 0.2706], ["Si", 0.2847, 0.3604, 0.5215], ["Si", 0.3057, 0.9538, 0.372], ["Si", 0.8859, 0.83, 0.0206], ["Si", 0.6164, 0.8259, 0.4404], ["O", 0.5053, 0.4994, 0.1466], ["Si", 0.702, 0.9762, 0.1057], ["O", 0.9262, 0.2209, 0.1992], ["O", 0.6244, 0.9266, 0.7476], ["Ga", 0.0543, 0.9877, 0.9584], ["Si", 0.0765, 0.3728, 0.6724], ["Si", 0.5107, 0.4898, 0.2817], ["O", 0.0001, 0.5468, 0.4019], ["O", 0.2512, 0.9558, 0.9126], ["O", 0.0177, 0.8564, 0.0197], ["O", 0.1326, 0.1707, 0.2516], ["Ga", 0.8587, 0.1874, 0.0722], ["O", 0.231, 0.5781, 0.8136], ["O", 0.8118, 0.8976, 0.1146], ["O", 0.4238, 0.263, 0.821], ["Si", 0.8639, 0.0592, 0.5419], ["O", 0.0647, 0.2452, 0.7025], ["Ga", 0.5226, 0.2961, 0.4696], ["O", 0.2076, 0.423, 0.6265], ["O", 0.8374, 0.3942, 0.433], ["Ga", 0.4055, 0.735, 0.2979], ["O", 0.2294, 0.6847, 0.5702], ["O", 0.0112, 0.9794, 0.2446], ["O", 0.7224, 0.753, 0.3926], ["Si", 0.4586, 0.145, 0.7618], ["Si", 0.0424, 0.2709, 0.2395], ["Si", 0.6683, 0.1992, 0.2288], ["Ga", 0.9834, 0.884, 0.3633], ["O", 0.8247, 0.5825, 0.2927], ["O", 0.1526, 0.0434, 0.075], ["O", 0.1987, 0.6444, 0.3594], ["O", 0.7292, 0.2244, 0.3426], ["Si", 0.7378, 0.6424, 0.065], ["O", 0.2824, 0.0247, 0.4799], ["O", 0.2878, 0.1812, 0.9772], ["Si", 0.0587, 0.1077, 0.7098], ["Si", 0.7685, 0.2805, 0.4586], ["O", 0.6628, 0.3121, 0.1557], ["O", 0.4978, 0.145, 0.4575], ["O", 0.4972, 0.3694, 0.3336], ["O", 0.1713, 0.0665, 0.6505], ["Si", 0.7096, 0.6499, 0.3043], ["Ga", 0.3831, 0.9126, 0.8424], ["O", 0.4434, 0.0506, 0.8544], ["O", 0.4177, 0.8567, 0.7063], ["O", 0.6834, 0.6921, 0.1783], ["O", 0.8574, 0.6992, 0.0353], ["O", 0.5999, 0.8068, 0.5736], ["Si", 0.489, 0.4704, 0.015], ["O", 0.2362, 0.2353, 0.5204], ["Ga", 0.4582, 0.8807, 0.0963], ["O", 0.0032, 0.4092, 0.5685], ["Si", 0.1944, 0.7436, 0.4528], ["O", 0.1243, 0.5113, 0.9958], ["O", 0.2485, 0.4323, 0.4123], ["Si", 0.6779, 0.0446, 0.7075], ["O", 0.7795, 0.0753, 0.7927], ["O", 0.8448, 0.882, 0.8986], ["O", 0.8938, 0.9714, 0.4475], ["O", 0.7563, 0.5081, 0.0733], ["O", 0.226, 0.5028, 0.1975], ["Si", 0.9545, 0.6184, 0.2934], ["O", 0.3803, 0.0095, 0.0848], ["O", 0.6006, 0.4081, 0.9699], ["Si", 0.2816, 0.0496, 0.0078], ["O", 0.3028, 0.8174, 0.4025], ["Si", 0.1232, 0.0409, 0.2146], ["O", 0.5935, 0.9191, 0.1527], ["O", 0.8574, 0.1915, 0.5088], ["O", 0.585, 0.1425, 0.7135], ["O", 0.06, 0.4532, 0.7802], ["O", 0.9021, 0.0724, 0.9812], ["Si", 0.8027, 0.0103, 0.9053], ["Si", 0.531, 0.054, 0.366], ["Si", 0.1092, 0.4865, 0.1285], ["Si", 0.2708, 0.1152, 0.577], ["O", 0.6138, 0.558, 0.3331], ["Ga", 0.2261, 0.5787, 0.6677], ["O", 0.9557, 0.0573, 0.6419], ["O", 0.4124, 0.368, 0.5512], ["O", 0.4277, 0.9755, 0.3261], ["O", 0.0821, 0.356, 0.1416], ["O", 0.0166, 0.5659, 0.1833], ["O", 0.7392, 0.0314, 0.5895], ["Si", 0.3351, 0.2926, 0.9183], ["Si", 0.2617, 0.5314, 0.3227], ["O", 0.3836, 0.7664, 0.1585], ["O", 0.6601, 0.3125, 0.5286], ["Si", 0.7093, 0.383, 0.047], ["O", 0.4658, 0.8139, 0.9451], ["O", 0.653, 0.6849, 0.9692]]}, "structure_after_r2scan": {"lattice_angstrom": [[12.487, 0.199, 0.142], [0.199, 11.49, 0.047], [0.142, 0.047, 12.074]], "sites_fractional": [["O", 0.791, 0.2838, 0.9893], ["O", 0.3717, 0.1151, 0.6649], ["O", 0.7481, 0.096, 0.1703], ["O", 0.9336, 0.7652, 0.3064], ["O", 0.5719, 0.1275, 0.2707], ["O", 0.6107, 0.9481, 0.4159], ["O", 0.0982, 0.8359, 0.4454], ["Si", 0.9577, 0.4291, 0.4444], ["O", 0.3927, 0.5635, 0.3137], ["O", 0.5009, 0.7491, 0.4192], ["O", 0.4731, 0.5776, 0.9421], ["O", 0.5673, 0.7001, 0.7761], ["O", 0.3858, 0.3767, 0.0017], ["O", 0.6947, 0.025, 0.9835], ["Si", 0.1614, 0.4899, 0.871], ["O", 0.2296, 0.3687, 0.8669], ["Si", 0.5416, 0.6906, 0.9074], ["Si", 0.5623, 0.8169, 0.6983], ["O", 0.0172, 0.3379, 0.3588], ["O", 0.0668, 0.0651, 0.8388], ["O", 0.2297, 0.9914, 0.2724], ["Si", 0.2837, 0.3603, 0.519], ["Si", 0.3092, 0.9585, 0.3687], ["Si", 0.8831, 0.8219, 0.0122], ["Si", 0.6097, 0.8099, 0.4482], ["O", 0.4995, 0.487, 0.1439], ["Si", 0.7045, 0.9738, 0.1086], ["O", 0.9227, 0.2258, 0.1972], ["O", 0.6333, 0.92, 0.7491], ["Ga", 0.0461, 0.9886, 0.9642], ["Si", 0.0783, 0.383, 0.6709], ["Si", 0.5079, 0.4814, 0.2766], ["O", 0.9868, 0.5588, 0.4036], ["O", 0.2652, 0.9471, 0.9052], ["O", 0.0093, 0.8471, 0.0125], ["O", 0.126, 0.1829, 0.2385], ["Ga", 0.856, 0.1807, 0.0795], ["O", 0.2293, 0.5939, 0.8105], ["O", 0.8102, 0.888, 0.1097], ["O", 0.4181, 0.2668, 0.8126], ["Si", 0.8683, 0.0692, 0.5538], ["O", 0.0715, 0.2508, 0.7071], ["Ga", 0.5181, 0.2989, 0.4768], ["O", 0.2029, 0.4312, 0.6183], ["O", 0.8305, 0.4111, 0.4491], ["Ga", 0.4193, 0.7337, 0.3055], ["O", 0.2297, 0.6967, 0.5657], ["O", 0.0231, 0.9798, 0.2376], ["O", 0.7068, 0.7396, 0.383], ["Si", 0.459, 0.1421, 0.7589], ["Si", 0.0303, 0.2816, 0.2363], ["Si", 0.6774, 0.1974, 0.2441], ["Ga", 0.9851, 0.8958, 0.3629], ["O", 0.8259, 0.5765, 0.2779], ["O", 0.1547, 0.0351, 0.0694], ["O", 0.1956, 0.6371, 0.3611], ["O", 0.7397, 0.2299, 0.3516], ["Si", 0.7384, 0.6358, 0.0552], ["O", 0.2893, 0.0138, 0.4867], ["O", 0.2832, 0.1783, 0.968], ["Si", 0.062, 0.1076, 0.7133], ["Si", 0.7626, 0.2937, 0.4684], ["O", 0.6671, 0.3094, 0.1637], ["O", 0.4914, 0.143, 0.4681], ["O", 0.4987, 0.3593, 0.3353], ["O", 0.1698, 0.0589, 0.6515], ["Si", 0.7083, 0.6386, 0.2909], ["Ga", 0.3958, 0.9093, 0.8398], ["O", 0.456, 0.049, 0.8575], ["O", 0.4358, 0.8562, 0.7033], ["O", 0.686, 0.6895, 0.168], ["O", 0.8555, 0.6859, 0.0228], ["O", 0.618, 0.79, 0.58], ["Si", 0.487, 0.4581, 0.0141], ["O", 0.2405, 0.2309, 0.5274], ["Ga", 0.4673, 0.8825, 0.0939], ["O", 0.0036, 0.4159, 0.5696], ["Si", 0.1956, 0.7467, 0.4446], ["O", 0.1242, 0.5276, 0.9948], ["O", 0.2516, 0.4187, 0.4009], ["Si", 0.6792, 0.0443, 0.7081], ["O", 0.7697, 0.0839, 0.795], ["O", 0.8406, 0.8804, 0.8942], ["O", 0.9063, 0.9936, 0.4501], ["O", 0.75, 0.4963, 0.0638], ["O", 0.2233, 0.5031, 0.1917], ["Si", 0.9449, 0.6293, 0.2933], ["O", 0.3733, 0.0054, 0.0839], ["O", 0.5951, 0.3876, 0.9728], ["Si", 0.2805, 0.0417, 0.0019], ["O", 0.3003, 0.815, 0.3869], ["Si", 0.1286, 0.0462, 0.2093], ["O", 0.5952, 0.9228, 0.15], ["O", 0.8482, 0.2079, 0.5301], ["O", 0.5798, 0.1402, 0.7035], ["O", 0.0668, 0.469, 0.7778], ["O", 0.9018, 0.0706, 0.9778], ["Si", 0.8012, 0.0159, 0.9049], ["Si", 0.5278, 0.0512, 0.3751], ["Si", 0.1079, 0.5037, 0.128], ["Si", 0.2722, 0.1055, 0.5851], ["O", 0.6106, 0.5502, 0.3165], ["Ga", 0.225, 0.5888, 0.6657], ["O", 0.9579, 0.065, 0.6512], ["O", 0.4043, 0.3749, 0.5516], ["O", 0.4288, 0.9793, 0.3253], ["O", 0.0645, 0.3743, 0.1414], ["O", 0.0241, 0.5939, 0.1873], ["O", 0.7498, 0.0272, 0.5958], ["Si", 0.3322, 0.2936, 0.9125], ["Si", 0.2634, 0.5262, 0.315], ["O", 0.4127, 0.7592, 0.1645], ["O", 0.65, 0.3241, 0.5282], ["Si", 0.7021, 0.3693, 0.0447], ["O", 0.4758, 0.8126, 0.9451], ["O", 0.6568, 0.6811, 0.9626]]}, "run_times": ["r²SCAN and HSE06 on the channel's crystal in our DFT code (8 atoms): 44 s on 16 vCPUs (Intel Xeon).", "melt, quench and vibrations of the glass with PET-MAD, 6 runs (116 atoms): 928 to 2,333 s each on 4 vCPUs (AMD EPYC, Intel Xeon).", "r²SCAN relaxation of the glass in our DFT code, 6 runs (116 atoms): 116 to 770 s each on 16 vCPUs (AMD EPYC, Intel Xeon).", "levels of the glass in our DFT code, once with HSE06 and twice with dielectric-dependent PBE0, 6 runs (116 atoms): 387 to 1,150 s each on 16 vCPUs (AMD EPYC, Intel Xeon).", "melt and quench of the insulator on the channel with PET-MAD, 10 runs (249 atoms): 586 to 1,186 s each on 16 vCPUs (Intel Xeon).", "r²SCAN relaxation of the stack in our DFT code, 10 runs (249 atoms): 223 to 527 s each on 16 vCPUs (AMD EPYC, Intel Xeon)."]}